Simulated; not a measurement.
{"formula": "LiMn(HPO4)2", "space_group": "P2_12_12", "property": "magnetic ordering temperature, exchange couplings and magnons", "method": {"name": "r²SCAN+U (U = 1.7 eV on Mn) fit to collinear orders' energies, with a classical Monte Carlo", "program": "The DFT code and UppASD 6.0.2", "known_error": "On oxides and fluorides with a U it was mostly too low, and came within a quarter of the measured ordering temperature for 7 of 9 in our first test but only 1 of 11 in a second, where it gave 0.1 to 2 times the measured one, and it was far too high for a ferromagnetic iodide."}, "notes": ["The couplings are from the energies of collinear orders, with the relaxed crystal held. 18 runs were made, in cells of up to 56 atoms. The k-meshes have 18 to 36 points.", "The Curie–Weiss temperature is much rougher than an ordering temperature, and can have the wrong sign where couplings compete.", "A coupling's neighbours are the number of such pairs that an atom of its first site has, on average.", "With the same couplings, quantum spins S would have mean-field and Curie–Weiss temperatures (S + 1)/S times as large as these classical ones.", "With a U the couplings and magnons may still be too strong. Classical spins order too low, which can hide that in the temperature.", "The remaining notes are on the crystal's structure and ground state.", "In our tests on oxides, the gap in r²SCAN with a U missed measured ones by 0.5 eV on average, and was about as often too wide as too narrow.", "r²SCAN+U can choose the wrong magnetic order, or give one to a crystal that really has none."], "caution": "Some of these results are doubtful; see the notes after them.", "structure": {"cell": {"a": 6.891, "b": 7.784, "c": 5.245}, "sites": [["Li", "2a", 0, 0, 0.0654], ["Mn", "2b", 0, 0.5, 0.7651], ["H", "4c", 0.0005, 0.2028, 0.4474], ["P", "4c", 0.2175, 0.6444, 0.2674], ["O", "4c", 0.0544, 0.7867, 0.2691], ["O", "4c", 0.0784, 0.2202, 0.7307], ["O", "4c", 0.1921, 0.5359, 0.5073], ["O", "4c", 0.1986, 0.5404, 0.0198]], "relaxed_in": "r²SCAN+U (U = 1.7 eV on Mn)", "starting_structure": "a calculated one from the Materials Project"}, "values": {"curie_temperature_K": 47, "mean_field_temperature_K": 64, "curie_weiss_temperature_K": 64, "model_keeps_the_order": true, "magnon_bandwidth_meV": 19, "spin_wave_stiffness_meV_Å2": 39, "exchange_stiffness_pJ_per_m": 0.45, "mean_spins_with_what_they_induce_μB": {"Mn": 4.0}, "chief_couplings": [{"pair": "Mn–Mn", "distance_Å": 5.24, "neighbours": 2, "J_meV": -1.12}, {"pair": "Mn–Mn", "distance_Å": 5.75, "neighbours": 4, "J_meV": 1.89}, {"pair": "Mn–Mn", "distance_Å": 5.9, "neighbours": 4, "J_meV": 2.79}]}, "ground_state": {"method": "r²SCAN+U", "program": "dft", "energy_above_hull_meV_per_atom": 9, "magnetic_order": "ferromagnetic"}, "notes_on_the_results": {"notes": ["They are fitted to E = −Σ J e·e over pairs of unit vectors, so a positive J favours parallel spins. There are 7 couplings, out to 9.4 Å, which take in those of longer bonds. Of the couplings, 4 are too small to tell from none, and taken as none. The fit has no separate term for one bond within that reach, at 9.30 Å, so its coupling is either missing or taken in by others. The fit misses the energies by 0.10 meV per spin, where those energies span 19 meV per spin.", "All of one atom's couplings add up to: Mn +16.5 meV.", "In the model this order is stable against every small turn, so no spiral, canting or other order lies lower.", "The magnons are from linear spin-wave theory without anisotropy. Their stiffness is the geometric mean of three principal values that run from 16 to 71 meV Å².", "The remaining notes are on the crystal's structure and ground state.", "The gap depends on the magnetic order: on the k-points of the final runs in r²SCAN+U, an order with opposed spins at +6.9 meV per Mn has a gap about 0.5 eV wider than the given order's."]}, "run_times": {"this_property": ["r²SCAN+U single point, 17 runs (spin-polarised): from 14 s to 88 s (both of those: 56 atoms, 24 k-points) on 16 vCPUs, summing to 8.3 min.", "r²SCAN+U single point (28 atoms, 36 k-points, spin-polarised): 28 s on 4 vCPUs (Intel Xeon).", "UppASD, classical Heisenberg Monte Carlo temperature scan with the model's ground state and spin waves (2 spins and 10 couplings per cell, supercells of some thousands of spins): 21 s on 16 vCPUs (AMD EPYC).", "Together these used 2.4 vCPU-hours."]}}